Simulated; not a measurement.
{"material": "amorphous Al₀.₆Si₀.₄O₀.₃₈N₀.₈₈ on 4H-SiC", "family": "amorphous insulators on GaN and silicon carbide", "design": {"channel": "4H-SiC", "host": "Al", "guest": "Si", "share": 0.4, "nitrogen": 0.7}, "what": "one periodic stack of amorphous Al₀.₆Si₀.₄O₀.₃₈N₀.₈₈ and 4H-SiC(0001), with two interfaces", "formula": "Al33C120H24N55O23Si142", "method": "Quenched from the melt with the learned potential PET-MAD, and partly relaxed in r²SCAN with the channel's inner planes held. The barriers use this stack's line-up, HSE06 edges for the channel, and dielectric-dependent PBE0 edges for the vibrating glass. The channel is two mirrored halves, whose backs are capped with hydrogen and face each other across a gap.", "check_against_measurements": {"summary": "Barriers for holes were compared with 18 photoemission values from three groups, mostly of simple oxides on GaN. A change of insulator within one group's values was 0.63 eV off, against 1.03 eV for predicting no change, but among the metal oxides alone it was hardly better than predicting no change. Barriers for electrons failed the same check (1.6 eV off, no better than no change), and oxynitrides, the interface's own dipole and the other properties are unchecked.", "properties": {"barrier for holes": {"bar": "missed, with an error in a change of 0.63 eV, where 0.5 was allowed and predicting no change gives 1.03", "least_change_taken_as_resolved": "0.65 eV"}}, "failed": {"barrier for electrons": "an error in a change of 1.63 eV, against a bar of 0.50 and 1.60 for predicting no change"}}, "known_limit": "Against 12 measured cases on GaN and SiC, ten of this method's conduction edges were within about 0.8 eV, as often high as low. MgO's was about 3 eV too low, and that of an oxide of Al and Ti 1.5 eV too high. So a change in the barrier for electrons between insulators was no better than predicting none.", "caveats": ["By our own rule, a cell is partly crystallised if its cations' strongest Bragg peak is over half a perfect crystal's. Glassy ones have 0.15 to 0.4 of it, and some lie between.", "The hybrid's gaps of these glasses can miss those of real films by about 2 eV either way. Silica's is 9.9 eV against a measured 8.9 (Afanas'ev and Stesmans, 2000), and MgO's barriers on GaN are 2.3 eV for holes and 0.1 for electrons, against a measured 1.2 and 2.8 (Supardan and colleagues, 2019)."], "quench_ps": 13.8, "partly_crystallised": false, "strongest_bragg_peak_of_the_cations": 0.408, "barriers_ev": {"electrons": 0.829, "holes": 1.005}, "r2scan_gap_at_one_k_point_ev": 2.337, "largest_force_left_ev_angstrom": 0.072, "structure_from_learned_potential": {"lattice_angstrom": [[9.228, 5.328, 0.0], [-9.228, 5.328, 0.0], [0.0, 0.0, 45.214]], "sites_fractional": [["Si", 0.0043, 0.5126, 0.6071], ["Si", 0.1741, 0.8431, 0.6052], ["Si", 0.0066, 0.012, 0.6073], ["Si", 0.1732, 0.3409, 0.6053], ["Si", 0.3358, 0.6734, 0.6047], ["Si", 0.341, 0.1763, 0.6056], ["Si", 0.5046, 0.5098, 0.6061], ["Si", 0.6683, 0.8428, 0.6057], ["Si", 0.5051, 0.0072, 0.6052], ["Si", 0.6728, 0.3459, 0.6083], ["Si", 0.84, 0.6792, 0.6072], ["Si", 0.8295, 0.1673, 0.6082], ["C", 0.1705, 0.6745, 0.5914], ["C", 0.3385, 0.0086, 0.5917], ["C", 0.1727, 0.1755, 0.592], ["C", 0.3372, 0.5067, 0.5916], ["C", 0.5015, 0.8393, 0.5912], ["C", 0.505, 0.3427, 0.5925], ["C", 0.671, 0.6748, 0.5928], ["C", 0.8377, 0.0075, 0.5923], ["C", 0.6704, 0.176, 0.5926], ["C", 0.8378, 0.5096, 0.5926], ["C", 0.0059, 0.843, 0.5928], ["C", 0.0016, 0.3384, 0.5953], ["Si", 0.1669, 0.668, 0.5501], ["Si", 0.3342, 0.0013, 0.5501], ["Si", 0.1675, 0.168, 0.5503], ["Si", 0.3341, 0.5008, 0.55], ["Si", 0.5002, 0.8343, 0.55], ["Si", 0.5011, 0.335, 0.5507], ["Si", 0.6676, 0.6678, 0.5507], ["Si", 0.834, 0.0013, 0.5508], ["Si", 0.6675, 0.1686, 0.5509], ["Si", 0.8339, 0.5016, 0.5509], ["Si", 0.0006, 0.8345, 0.5508], ["Si", 0.9994, 0.3336, 0.5514], ["C", 0.1667, 0.5, 0.5366], ["C", 0.3333, 0.8333, 0.5366], ["C", 0.1667, 1.0, 0.5366], ["C", 0.3333, 0.3333, 0.5366], ["C", 0.5, 0.6667, 0.5366], ["C", 0.5, 0.1667, 0.5366], ["C", 0.6667, 0.5, 0.5366], ["C", 0.8333, 0.8333, 0.5366], ["C", 0.6667, 1.0, 0.5366], ["C", 0.8333, 0.3333, 0.5366], ["C", 0.0, 0.6667, 0.5366], ["C", 0.0, 0.1667, 0.5366], ["Si", 0.1667, 0.5, 0.4947], ["Si", 0.3333, 0.8333, 0.4947], ["Si", 0.1667, 1.0, 0.4947], ["Si", 0.3333, 0.3333, 0.4947], ["Si", 0.5, 0.6667, 0.4947], ["Si", 0.5, 0.1667, 0.4947], ["Si", 0.6667, 0.5, 0.4947], ["Si", 0.8333, 0.8333, 0.4947], ["Si", 0.6667, 1.0, 0.4947], ["Si", 0.8333, 0.3333, 0.4947], ["Si", 0.0, 0.6667, 0.4947], ["Si", 0.0, 0.1667, 0.4947], ["C", 0.1667, 0.6667, 0.4808], ["C", 0.3333, 0.0, 0.4808], ["C", 0.1667, 0.1667, 0.4808], ["C", 0.3333, 0.5, 0.4808], ["C", 0.5, 0.8333, 0.4808], ["C", 0.5, 0.3333, 0.4808], ["C", 0.6667, 0.6667, 0.4808], ["C", 0.8333, 0.0, 0.4808], ["C", 0.6667, 0.1667, 0.4808], ["C", 0.8333, 0.5, 0.4808], ["C", 0.0, 0.8333, 0.4808], ["C", 0.0, 0.3333, 0.4808], ["Si", 0.1667, 0.6667, 0.439], ["Si", 0.3333, 0.0, 0.439], ["Si", 0.1667, 0.1667, 0.439], ["Si", 0.3333, 0.5, 0.439], ["Si", 0.5, 0.8333, 0.439], ["Si", 0.5, 0.3333, 0.439], ["Si", 0.6667, 0.6667, 0.439], ["Si", 0.8333, 0.0, 0.439], ["Si", 0.6667, 0.1667, 0.439], ["Si", 0.8333, 0.5, 0.439], ["Si", 0.0, 0.8333, 0.439], ["Si", 0.0, 0.3333, 0.439], ["C", 1.0, 0.5, 0.4252], ["C", 0.1667, 0.8333, 0.4252], ["C", 0.0, 0.0, 0.4252], ["C", 0.1667, 0.3333, 0.4252], ["C", 0.3333, 0.6667, 0.4252], ["C", 0.3333, 0.1667, 0.4252], ["C", 0.5, 0.5, 0.4252], ["C", 0.6667, 0.8333, 0.4252], ["C", 0.5, 1.0, 0.4252], ["C", 0.6667, 0.3333, 0.4252], ["C", 0.8333, 0.6667, 0.4252], ["C", 0.8333, 0.1667, 0.4252], ["Si", 1.0, 0.5, 0.3834], ["Si", 0.1667, 0.8333, 0.3834], ["Si", 0.0, 0.0, 0.3834], ["Si", 0.1667, 0.3333, 0.3834], ["Si", 0.3333, 0.6667, 0.3834], ["Si", 0.3333, 0.1667, 0.3834], ["Si", 0.5, 0.5, 0.3834], ["Si", 0.6667, 0.8333, 0.3834], ["Si", 0.5, 1.0, 0.3834], ["Si", 0.6667, 0.3333, 0.3834], ["Si", 0.8333, 0.6667, 0.3834], ["Si", 0.8333, 0.1667, 0.3834], ["C", 0.1667, 0.6667, 0.3694], ["C", 0.3333, 0.0, 0.3694], ["C", 0.1667, 0.1667, 0.3694], ["C", 0.3333, 0.5, 0.3694], ["C", 0.5, 0.8333, 0.3694], ["C", 0.5, 0.3333, 0.3694], ["C", 0.6667, 0.6667, 0.3694], ["C", 0.8333, 0.0, 0.3694], ["C", 0.6667, 0.1667, 0.3694], ["C", 0.8333, 0.5, 0.3694], ["C", 0.0, 0.8333, 0.3694], ["C", 0.0, 0.3333, 0.3694], ["H", 0.1667, 0.6667, 0.3457], ["H", 0.3333, 0.0, 0.3457], ["H", 0.1667, 0.1667, 0.3457], ["H", 0.3333, 0.5, 0.3457], ["H", 0.5, 0.8333, 0.3457], ["H", 0.5, 0.3333, 0.3457], ["H", 0.6667, 0.6667, 0.3457], ["H", 0.8333, 0.0, 0.3457], ["H", 0.6667, 0.1667, 0.3457], ["H", 0.8333, 0.5, 0.3457], ["H", 0.0, 0.8333, 0.3457], ["H", 0.0, 0.3333, 0.3457], ["Si", 0.9917, 0.4912, 0.9998], ["Si", 0.1557, 0.8281, 0.998], ["Si", 0.996, 0.0, 0.0009], ["Si", 0.1675, 0.3325, 0.9982], ["Si", 0.3312, 0.6648, 0.9992], ["Si", 0.3315, 0.1672, 0.9978], ["Si", 0.5001, 0.5028, 0.9956], ["Si", 0.6642, 0.8337, 0.9998], ["Si", 0.491, 0.991, 0.9981], ["Si", 0.661, 0.3276, 0.0006], ["Si", 0.8297, 0.6602, 0.0026], ["Si", 0.8254, 0.1624, 0.0018], ["C", 0.1605, 0.6625, 0.0122], ["C", 0.3268, 0.9957, 0.0119], ["C", 0.1662, 0.1669, 0.0135], ["C", 0.3333, 0.4993, 0.0124], ["C", 0.4964, 0.8308, 0.0138], ["C", 0.497, 0.3348, 0.0125], ["C", 0.663, 0.6661, 0.0135], ["C", 0.8293, 0.9987, 0.0148], ["C", 0.657, 0.1596, 0.0141], ["C", 0.8296, 0.4926, 0.0154], ["C", 0.9966, 0.8319, 0.0144], ["C", 0.9979, 0.3295, 0.0132], ["Si", 0.1655, 0.6661, 0.055], ["Si", 0.3322, 0.9993, 0.0547], ["Si", 0.1673, 0.1673, 0.0552], ["Si", 0.3341, 0.4998, 0.0548], ["Si", 0.4995, 0.8331, 0.0555], ["Si", 0.4992, 0.3343, 0.0548], ["Si", 0.665, 0.6661, 0.0553], ["Si", 0.8325, 0.9994, 0.0561], ["Si", 0.6642, 0.165, 0.0558], ["Si", 0.8329, 0.4984, 0.0563], ["Si", 0.0003, 0.8336, 0.0558], ["Si", 0.0002, 0.333, 0.0555], ["C", 0.1667, 0.5, 0.0695], ["C", 0.3333, 0.8333, 0.0695], ["C", 0.1667, 1.0, 0.0695], ["C", 0.3333, 0.3333, 0.0695], ["C", 0.5, 0.6667, 0.0695], ["C", 0.5, 0.1667, 0.0695], ["C", 0.6667, 0.5, 0.0695], ["C", 0.8333, 0.8333, 0.0695], ["C", 0.6667, 1.0, 0.0695], ["C", 0.8333, 0.3333, 0.0695], ["C", 0.0, 0.6667, 0.0695], ["C", 0.0, 0.1667, 0.0695], ["Si", 0.1667, 0.5, 0.1114], ["Si", 0.3333, 0.8333, 0.1114], ["Si", 0.1667, 1.0, 0.1114], ["Si", 0.3333, 0.3333, 0.1114], ["Si", 0.5, 0.6667, 0.1114], ["Si", 0.5, 0.1667, 0.1114], ["Si", 0.6667, 0.5, 0.1114], ["Si", 0.8333, 0.8333, 0.1114], ["Si", 0.6667, 1.0, 0.1114], ["Si", 0.8333, 0.3333, 0.1114], ["Si", 0.0, 0.6667, 0.1114], ["Si", 0.0, 0.1667, 0.1114], ["C", 0.1667, 0.6667, 0.1253], ["C", 0.3333, 0.0, 0.1253], ["C", 0.1667, 0.1667, 0.1253], ["C", 0.3333, 0.5, 0.1253], ["C", 0.5, 0.8333, 0.1253], ["C", 0.5, 0.3333, 0.1253], ["C", 0.6667, 0.6667, 0.1253], ["C", 0.8333, 0.0, 0.1253], ["C", 0.6667, 0.1667, 0.1253], ["C", 0.8333, 0.5, 0.1253], ["C", 0.0, 0.8333, 0.1253], ["C", 0.0, 0.3333, 0.1253], ["Si", 0.1667, 0.6667, 0.1671], ["Si", 0.3333, 0.0, 0.1671], ["Si", 0.1667, 0.1667, 0.1671], ["Si", 0.3333, 0.5, 0.1671], ["Si", 0.5, 0.8333, 0.1671], ["Si", 0.5, 0.3333, 0.1671], ["Si", 0.6667, 0.6667, 0.1671], ["Si", 0.8333, 0.0, 0.1671], ["Si", 0.6667, 0.1667, 0.1671], ["Si", 0.8333, 0.5, 0.1671], ["Si", 0.0, 0.8333, 0.1671], ["Si", 0.0, 0.3333, 0.1671], ["C", 1.0, 0.5, 0.1809], ["C", 0.1667, 0.8333, 0.1809], ["C", 0.0, 0.0, 0.1809], ["C", 0.1667, 0.3333, 0.1809], ["C", 0.3333, 0.6667, 0.1809], ["C", 0.3333, 0.1667, 0.1809], ["C", 0.5, 0.5, 0.1809], ["C", 0.6667, 0.8333, 0.1809], ["C", 0.5, 1.0, 0.1809], ["C", 0.6667, 0.3333, 0.1809], ["C", 0.8333, 0.6667, 0.1809], ["C", 0.8333, 0.1667, 0.1809], ["Si", 1.0, 0.5, 0.2228], ["Si", 0.1667, 0.8333, 0.2228], ["Si", 0.0, 0.0, 0.2228], ["Si", 0.1667, 0.3333, 0.2228], ["Si", 0.3333, 0.6667, 0.2228], ["Si", 0.3333, 0.1667, 0.2228], ["Si", 0.5, 0.5, 0.2228], ["Si", 0.6667, 0.8333, 0.2228], ["Si", 0.5, 1.0, 0.2228], ["Si", 0.6667, 0.3333, 0.2228], ["Si", 0.8333, 0.6667, 0.2228], ["Si", 0.8333, 0.1667, 0.2228], ["C", 0.1667, 0.6667, 0.2367], ["C", 0.3333, 0.0, 0.2367], ["C", 0.1667, 0.1667, 0.2367], ["C", 0.3333, 0.5, 0.2367], ["C", 0.5, 0.8333, 0.2367], ["C", 0.5, 0.3333, 0.2367], ["C", 0.6667, 0.6667, 0.2367], ["C", 0.8333, 0.0, 0.2367], ["C", 0.6667, 0.1667, 0.2367], ["C", 0.8333, 0.5, 0.2367], ["C", 0.0, 0.8333, 0.2367], ["C", 0.0, 0.3333, 0.2367], ["H", 0.1667, 0.6667, 0.2604], ["H", 0.3333, 0.0, 0.2604], ["H", 0.1667, 0.1667, 0.2604], ["H", 0.3333, 0.5, 0.2604], ["H", 0.5, 0.8333, 0.2604], ["H", 0.5, 0.3333, 0.2604], ["H", 0.6667, 0.6667, 0.2604], ["H", 0.8333, 0.0, 0.2604], ["H", 0.6667, 0.1667, 0.2604], ["H", 0.8333, 0.5, 0.2604], ["H", 0.0, 0.8333, 0.2604], ["H", 0.0, 0.3333, 0.2604], ["O", 0.8539, 0.1321, 0.8515], ["N", 0.5394, 0.2508, 0.7901], ["O", 0.9325, 0.9587, 0.8306], ["N", 0.2985, 0.0584, 0.7475], ["O", 0.7912, 0.2869, 0.8159], ["N", 0.0465, 0.7392, 0.7529], ["Si", 0.652, 0.9918, 0.6592], ["N", 0.9791, 0.4817, 0.9592], ["N", 0.5457, 0.1934, 0.9119], ["N", 0.8447, 0.6982, 0.6464], ["Al", 0.8587, 0.6739, 0.8949], ["N", 0.7039, 0.7382, 0.6999], ["O", 0.095, 0.8791, 0.8509], ["N", 0.6793, 0.3734, 0.6455], ["Al", 0.1893, 0.8144, 0.8742], ["Si", 0.231, 0.5792, 0.7138], ["Al", 0.8758, 0.7229, 0.7695], ["Si", 0.9262, 0.8012, 0.837], ["Al", 0.6804, 0.3544, 0.888], ["N", 0.3108, 0.6486, 0.643], ["N", 0.0909, 0.911, 0.6995], ["N", 0.8618, 0.8105, 0.9198], ["Al", 0.2882, 0.8455, 0.8112], ["N", 0.1967, 0.8517, 0.6449], ["N", 0.5716, 0.3847, 0.8602], ["Al", 0.2234, 0.0759, 0.8369], ["O", 0.9631, 0.9221, 0.7671], ["Al", 0.3058, 0.9934, 0.9411], ["N", 0.99, 0.196, 0.918], ["N", 0.3351, 0.6774, 0.9609], ["N", 0.8236, 0.6391, 0.9659], ["N", 0.3544, 0.3393, 0.9081], ["Al", 0.9199, 0.061, 0.7686], ["Si", 0.6758, 0.8538, 0.7198], ["N", 0.1819, 0.6822, 0.6951], ["N", 0.0138, 0.5463, 0.6445], ["O", 0.3792, 0.0472, 0.6921], ["Si", 0.0506, 0.591, 0.7678], ["N", 0.2426, 0.2138, 0.7016], ["N", 0.5331, 0.5352, 0.809], ["N", 0.9848, 0.9995, 0.9635], ["Al", 0.159, 0.6481, 0.9448], ["Si", 0.2517, 0.0599, 0.7115], ["Si", 0.1816, 0.5852, 0.8272], ["O", 0.8308, 0.0213, 0.7329], ["Al", 0.1879, 0.194, 0.934], ["N", 0.0566, 0.4497, 0.8472], ["N", 0.6745, 0.1302, 0.7537], ["Al", 0.5178, 0.3526, 0.6636], ["Al", 0.8383, 0.0227, 0.9428], ["O", 0.906, 0.7187, 0.8063], ["N", 0.7966, 0.6873, 0.8591], ["Si", 0.3675, 0.4643, 0.828], ["N", 0.6475, 0.9772, 0.697], ["Al", 0.4841, 0.8027, 0.87], ["Si", 0.4957, 0.8149, 0.9438], ["O", 0.2593, 0.4984, 0.8073], ["N", 0.5788, 0.7889, 0.7526], ["N", 0.4971, 0.5198, 0.6458], ["N", 0.1534, 0.5101, 0.9154], ["Si", 0.3393, 0.5175, 0.658], ["Al", 0.532, 0.3595, 0.8199], ["Al", 0.8407, 0.1594, 0.8921], ["Al", 0.493, 0.3292, 0.9387], ["Al", 0.0497, 0.7341, 0.7124], ["Al", 0.8454, 0.5255, 0.6612], ["N", 0.5119, 0.5129, 0.9556], ["O", 0.2058, 0.3493, 0.6436], ["Al", 0.6192, 0.65, 0.8458], ["O", 0.7095, 0.0475, 0.9176], ["N", 0.1406, 0.8223, 0.9575], ["N", 0.8377, 0.3274, 0.8799], ["O", 0.0333, 0.6668, 0.8902], ["N", 0.8762, 0.4511, 0.7641], ["Al", 0.6021, 0.9523, 0.7728], ["N", 0.3717, 0.4408, 0.7511], ["O", 0.7052, 0.6103, 0.7541], ["N", 0.2903, 0.749, 0.8479], ["N", 0.0298, 0.0295, 0.6445], ["N", 0.3145, 0.5029, 0.6954], ["Al", 0.725, 0.2843, 0.7801], ["Al", 0.5373, 0.5968, 0.7678], ["Al", 0.0124, 0.8705, 0.6625], ["N", 0.2491, 0.9971, 0.8026], ["N", 0.504, 0.0032, 0.6436], ["O", 0.7702, 0.0077, 0.7959], ["Al", 0.6986, 0.5749, 0.7148], ["O", 0.1513, 0.0124, 0.9205], ["Si", 0.0569, 0.3584, 0.9375], ["N", 0.8657, 0.5645, 0.7021], ["Si", 0.4037, 0.0909, 0.7787], ["N", 0.6606, 0.8373, 0.9605], ["N", 0.5326, 0.4143, 0.7021], ["Al", 0.6999, 0.6871, 0.9452], ["O", 0.7955, 0.1376, 0.644], ["O", 0.4435, 0.9481, 0.7873], ["O", 0.8067, 0.1517, 0.9655], ["O", 0.4237, 0.5689, 0.8572], ["O", 0.5298, 0.9925, 0.8692], ["N", 0.4838, 0.9764, 0.958], ["Si", 0.3936, 0.2918, 0.8731], ["Si", 0.7474, 0.1185, 0.7217], ["Si", 0.177, 0.6806, 0.6574], ["N", 0.3067, 0.2873, 0.8374], ["Al", 0.6441, 0.146, 0.9422], ["O", 0.0586, 0.2323, 0.7737], ["Al", 0.677, 0.7069, 0.6605], ["O", 0.3135, 0.9073, 0.9048], ["N", 0.1736, 0.338, 0.96], ["Al", 0.3662, 0.5301, 0.926], ["Si", 0.3624, 0.0176, 0.6572], ["O", 0.8494, 0.2735, 0.7064], ["N", 0.147, 0.6634, 0.7989], ["Si", 0.4466, 0.0587, 0.8868], ["N", 0.4755, 0.7312, 0.9099], ["Al", 0.8729, 0.4246, 0.7246], ["Al", 0.1348, 0.933, 0.7677], ["Si", 0.3699, 0.3846, 0.7157], ["Si", 0.8114, 0.4889, 0.9495], ["N", 0.352, 0.1738, 0.6448], ["Al", 0.0288, 0.4948, 0.8854], ["N", 0.636, 0.8331, 0.844], ["N", 0.3429, 0.109, 0.868], ["Si", 0.885, 0.307, 0.8439], ["N", 0.7578, 0.5014, 0.9148], ["N", 0.1484, 0.5258, 0.7463], ["N", 0.6554, 0.8477, 0.643], ["N", 0.3372, 0.1709, 0.9594], ["Al", 0.1828, 0.1816, 0.6625], ["Si", 0.7853, 0.9741, 0.8316], ["Al", 0.2001, 0.4035, 0.7679], ["Si", 0.0144, 0.8875, 0.941], ["N", 0.6676, 0.3245, 0.962]]}, "structure_after_r2scan": {"lattice_angstrom": [[9.228, 5.328, 0.0], [-9.228, 5.328, 0.0], [0.0, 0.0, 45.214]], "sites_fractional": [["Si", 0.0035, 0.5095, 0.6072], ["Si", 0.1732, 0.8394, 0.6053], ["Si", 0.0059, 0.0091, 0.6075], ["Si", 0.1722, 0.3377, 0.6054], ["Si", 0.335, 0.6701, 0.6048], ["Si", 0.3402, 0.1729, 0.6056], ["Si", 0.5035, 0.5067, 0.6061], ["Si", 0.6677, 0.8401, 0.6057], ["Si", 0.5049, 0.0045, 0.6052], ["Si", 0.6724, 0.3428, 0.6082], ["Si", 0.8391, 0.6762, 0.6072], ["Si", 0.8284, 0.1642, 0.6082], ["C", 0.1701, 0.6717, 0.5915], ["C", 0.3377, 0.0056, 0.5919], ["C", 0.1721, 0.1729, 0.5922], ["C", 0.3363, 0.504, 0.5917], ["C", 0.5009, 0.8367, 0.5913], ["C", 0.5042, 0.3399, 0.5927], ["C", 0.6701, 0.6721, 0.5929], ["C", 0.8373, 0.0049, 0.5924], ["C", 0.6698, 0.1736, 0.5926], ["C", 0.8373, 0.507, 0.5926], ["C", 0.0053, 0.8402, 0.5929], ["C", 0.001, 0.3359, 0.5956], ["Si", 0.1669, 0.6676, 0.5501], ["Si", 0.3341, 0.0009, 0.5502], ["Si", 0.1674, 0.1676, 0.5504], ["Si", 0.334, 0.5004, 0.55], ["Si", 0.5, 0.8339, 0.55], ["Si", 0.5009, 0.3345, 0.5507], ["Si", 0.6674, 0.6673, 0.5507], ["Si", 0.8341, 0.0009, 0.5508], ["Si", 0.6674, 0.1681, 0.5509], ["Si", 0.8338, 0.5012, 0.5509], ["Si", 0.0005, 0.8341, 0.5508], ["Si", 0.9993, 0.333, 0.5514], ["C", 0.1667, 0.5, 0.5366], ["C", 0.3333, 0.8333, 0.5366], ["C", 0.1667, 1.0, 0.5366], ["C", 0.3333, 0.3333, 0.5366], ["C", 0.5, 0.6667, 0.5366], ["C", 0.5, 0.1667, 0.5366], ["C", 0.6667, 0.5, 0.5366], ["C", 0.8333, 0.8333, 0.5366], ["C", 0.6667, 1.0, 0.5366], ["C", 0.8333, 0.3333, 0.5366], ["C", 0.0, 0.6667, 0.5366], ["C", 0.0, 0.1667, 0.5366], ["Si", 0.1667, 0.5, 0.4947], ["Si", 0.3333, 0.8333, 0.4947], ["Si", 0.1667, 1.0, 0.4947], ["Si", 0.3333, 0.3333, 0.4947], ["Si", 0.5, 0.6667, 0.4947], ["Si", 0.5, 0.1667, 0.4947], ["Si", 0.6667, 0.5, 0.4947], ["Si", 0.8333, 0.8333, 0.4947], ["Si", 0.6667, 1.0, 0.4947], ["Si", 0.8333, 0.3333, 0.4947], ["Si", 0.0, 0.6667, 0.4947], ["Si", 0.0, 0.1667, 0.4947], ["C", 0.1667, 0.6667, 0.4808], ["C", 0.3333, 0.0, 0.4808], ["C", 0.1667, 0.1667, 0.4808], ["C", 0.3333, 0.5, 0.4808], ["C", 0.5, 0.8333, 0.4808], ["C", 0.5, 0.3333, 0.4808], ["C", 0.6667, 0.6667, 0.4808], ["C", 0.8333, 0.0, 0.4808], ["C", 0.6667, 0.1667, 0.4808], ["C", 0.8333, 0.5, 0.4808], ["C", 0.0, 0.8333, 0.4808], ["C", 0.0, 0.3333, 0.4808], ["Si", 0.1667, 0.6667, 0.439], ["Si", 0.3333, 0.0, 0.439], ["Si", 0.1667, 0.1667, 0.439], ["Si", 0.3333, 0.5, 0.439], ["Si", 0.5, 0.8333, 0.439], ["Si", 0.5, 0.3333, 0.439], ["Si", 0.6667, 0.6667, 0.439], ["Si", 0.8333, 0.0, 0.439], ["Si", 0.6667, 0.1667, 0.439], ["Si", 0.8333, 0.5, 0.439], ["Si", 0.0, 0.8333, 0.439], ["Si", 0.0, 0.3333, 0.439], ["C", 1.0, 0.5, 0.4252], ["C", 0.1667, 0.8333, 0.4252], ["C", 0.0, 0.0, 0.4252], ["C", 0.1667, 0.3333, 0.4252], ["C", 0.3333, 0.6667, 0.4252], ["C", 0.3333, 0.1667, 0.4252], ["C", 0.5, 0.5, 0.4252], ["C", 0.6667, 0.8333, 0.4252], ["C", 0.5, 1.0, 0.4252], ["C", 0.6667, 0.3333, 0.4252], ["C", 0.8333, 0.6667, 0.4252], ["C", 0.8333, 0.1667, 0.4252], ["Si", 1.0, 0.5, 0.3834], ["Si", 0.1667, 0.8333, 0.3834], ["Si", 0.0, 0.0, 0.3834], ["Si", 0.1667, 0.3333, 0.3834], ["Si", 0.3333, 0.6667, 0.3834], ["Si", 0.3333, 0.1667, 0.3834], ["Si", 0.5, 0.5, 0.3834], ["Si", 0.6667, 0.8333, 0.3834], ["Si", 0.5, 1.0, 0.3834], ["Si", 0.6667, 0.3333, 0.3834], ["Si", 0.8333, 0.6667, 0.3834], ["Si", 0.8333, 0.1667, 0.3834], ["C", 0.1667, 0.6667, 0.3694], ["C", 0.3333, 0.0, 0.3694], ["C", 0.1667, 0.1667, 0.3694], ["C", 0.3333, 0.5, 0.3694], ["C", 0.5, 0.8333, 0.3694], ["C", 0.5, 0.3333, 0.3694], ["C", 0.6667, 0.6667, 0.3694], ["C", 0.8333, 0.0, 0.3694], ["C", 0.6667, 0.1667, 0.3694], ["C", 0.8333, 0.5, 0.3694], ["C", 0.0, 0.8333, 0.3694], ["C", 0.0, 0.3333, 0.3694], ["H", 0.1667, 0.6667, 0.3457], ["H", 0.3333, 0.0, 0.3457], ["H", 0.1667, 0.1667, 0.3457], ["H", 0.3333, 0.5, 0.3457], ["H", 0.5, 0.8333, 0.3457], ["H", 0.5, 0.3333, 0.3457], ["H", 0.6667, 0.6667, 0.3457], ["H", 0.8333, 0.0, 0.3457], ["H", 0.6667, 0.1667, 0.3457], ["H", 0.8333, 0.5, 0.3457], ["H", 0.0, 0.8333, 0.3457], ["H", 0.0, 0.3333, 0.3457], ["Si", 0.9915, 0.4891, 0.0001], ["Si", 0.1553, 0.8258, 0.9983], ["Si", 0.9957, 0.9975, 0.001], ["Si", 0.1668, 0.3296, 0.9987], ["Si", 0.3307, 0.6624, 0.9995], ["Si", 0.3309, 0.1641, 0.998], ["Si", 0.4993, 0.4998, 0.9959], ["Si", 0.6641, 0.8312, 0.0001], ["Si", 0.4911, 0.9884, 0.9985], ["Si", 0.6608, 0.3251, 0.0008], ["Si", 0.829, 0.6572, 0.0026], ["Si", 0.8255, 0.1604, 0.0021], ["C", 0.1605, 0.6607, 0.0124], ["C", 0.3269, 0.9935, 0.012], ["C", 0.1658, 0.1641, 0.0136], ["C", 0.3327, 0.4971, 0.0126], ["C", 0.4963, 0.8285, 0.014], ["C", 0.4967, 0.3321, 0.0126], ["C", 0.6628, 0.6637, 0.0136], ["C", 0.8294, 0.9968, 0.0148], ["C", 0.6574, 0.1578, 0.0142], ["C", 0.8293, 0.4904, 0.0156], ["C", 0.9958, 0.8294, 0.0144], ["C", 0.9974, 0.3273, 0.0134], ["Si", 0.1653, 0.6657, 0.0551], ["Si", 0.332, 0.9988, 0.0548], ["Si", 0.1672, 0.1667, 0.0553], ["Si", 0.3341, 0.4994, 0.0548], ["Si", 0.4995, 0.8328, 0.0556], ["Si", 0.4991, 0.3338, 0.0549], ["Si", 0.665, 0.6658, 0.0554], ["Si", 0.8325, 0.9991, 0.0561], ["Si", 0.6641, 0.1646, 0.0558], ["Si", 0.8328, 0.4979, 0.0564], ["Si", 0.0001, 0.8331, 0.0558], ["Si", 1.0, 0.3325, 0.0555], ["C", 0.1667, 0.5, 0.0695], ["C", 0.3333, 0.8333, 0.0695], ["C", 0.1667, 1.0, 0.0695], ["C", 0.3333, 0.3333, 0.0695], ["C", 0.5, 0.6667, 0.0695], ["C", 0.5, 0.1667, 0.0695], ["C", 0.6667, 0.5, 0.0695], ["C", 0.8333, 0.8333, 0.0695], ["C", 0.6667, 1.0, 0.0695], ["C", 0.8333, 0.3333, 0.0695], ["C", 0.0, 0.6667, 0.0695], ["C", 0.0, 0.1667, 0.0695], ["Si", 0.1667, 0.5, 0.1114], ["Si", 0.3333, 0.8333, 0.1114], ["Si", 0.1667, 1.0, 0.1114], ["Si", 0.3333, 0.3333, 0.1114], ["Si", 0.5, 0.6667, 0.1114], ["Si", 0.5, 0.1667, 0.1114], ["Si", 0.6667, 0.5, 0.1114], ["Si", 0.8333, 0.8333, 0.1114], ["Si", 0.6667, 1.0, 0.1114], ["Si", 0.8333, 0.3333, 0.1114], ["Si", 0.0, 0.6667, 0.1114], ["Si", 0.0, 0.1667, 0.1114], ["C", 0.1667, 0.6667, 0.1253], ["C", 0.3333, 0.0, 0.1253], ["C", 0.1667, 0.1667, 0.1253], ["C", 0.3333, 0.5, 0.1253], ["C", 0.5, 0.8333, 0.1253], ["C", 0.5, 0.3333, 0.1253], ["C", 0.6667, 0.6667, 0.1253], ["C", 0.8333, 0.0, 0.1253], ["C", 0.6667, 0.1667, 0.1253], ["C", 0.8333, 0.5, 0.1253], ["C", 0.0, 0.8333, 0.1253], ["C", 0.0, 0.3333, 0.1253], ["Si", 0.1667, 0.6667, 0.1671], ["Si", 0.3333, 0.0, 0.1671], ["Si", 0.1667, 0.1667, 0.1671], ["Si", 0.3333, 0.5, 0.1671], ["Si", 0.5, 0.8333, 0.1671], ["Si", 0.5, 0.3333, 0.1671], ["Si", 0.6667, 0.6667, 0.1671], ["Si", 0.8333, 0.0, 0.1671], ["Si", 0.6667, 0.1667, 0.1671], ["Si", 0.8333, 0.5, 0.1671], ["Si", 0.0, 0.8333, 0.1671], ["Si", 0.0, 0.3333, 0.1671], ["C", 1.0, 0.5, 0.1809], ["C", 0.1667, 0.8333, 0.1809], ["C", 0.0, 0.0, 0.1809], ["C", 0.1667, 0.3333, 0.1809], ["C", 0.3333, 0.6667, 0.1809], ["C", 0.3333, 0.1667, 0.1809], ["C", 0.5, 0.5, 0.1809], ["C", 0.6667, 0.8333, 0.1809], ["C", 0.5, 1.0, 0.1809], ["C", 0.6667, 0.3333, 0.1809], ["C", 0.8333, 0.6667, 0.1809], ["C", 0.8333, 0.1667, 0.1809], ["Si", 1.0, 0.5, 0.2228], ["Si", 0.1667, 0.8333, 0.2228], ["Si", 0.0, 0.0, 0.2228], ["Si", 0.1667, 0.3333, 0.2228], ["Si", 0.3333, 0.6667, 0.2228], ["Si", 0.3333, 0.1667, 0.2228], ["Si", 0.5, 0.5, 0.2228], ["Si", 0.6667, 0.8333, 0.2228], ["Si", 0.5, 1.0, 0.2228], ["Si", 0.6667, 0.3333, 0.2228], ["Si", 0.8333, 0.6667, 0.2228], ["Si", 0.8333, 0.1667, 0.2228], ["C", 0.1667, 0.6667, 0.2367], ["C", 0.3333, 0.0, 0.2367], ["C", 0.1667, 0.1667, 0.2367], ["C", 0.3333, 0.5, 0.2367], ["C", 0.5, 0.8333, 0.2367], ["C", 0.5, 0.3333, 0.2367], ["C", 0.6667, 0.6667, 0.2367], ["C", 0.8333, 0.0, 0.2367], ["C", 0.6667, 0.1667, 0.2367], ["C", 0.8333, 0.5, 0.2367], ["C", 0.0, 0.8333, 0.2367], ["C", 0.0, 0.3333, 0.2367], ["H", 0.1667, 0.6667, 0.2604], ["H", 0.3333, 0.0, 0.2604], ["H", 0.1667, 0.1667, 0.2604], ["H", 0.3333, 0.5, 0.2604], ["H", 0.5, 0.8333, 0.2604], ["H", 0.5, 0.3333, 0.2604], ["H", 0.6667, 0.6667, 0.2604], ["H", 0.8333, 0.0, 0.2604], ["H", 0.6667, 0.1667, 0.2604], ["H", 0.8333, 0.5, 0.2604], ["H", 0.0, 0.8333, 0.2604], ["H", 0.0, 0.3333, 0.2604], ["O", 0.8555, 0.1237, 0.8518], ["N", 0.5389, 0.2405, 0.7908], ["O", 0.9316, 0.949, 0.8307], ["N", 0.2966, 0.0482, 0.7477], ["O", 0.7936, 0.2795, 0.8162], ["N", 0.0464, 0.7295, 0.7532], ["Si", 0.6507, 0.9869, 0.6592], ["N", 0.9789, 0.4774, 0.9596], ["N", 0.5449, 0.1866, 0.9121], ["N", 0.8429, 0.6933, 0.6465], ["Al", 0.8586, 0.6665, 0.895], ["N", 0.7005, 0.7298, 0.6999], ["O", 0.0939, 0.8694, 0.8512], ["N", 0.6782, 0.3691, 0.6455], ["Al", 0.1897, 0.8064, 0.8744], ["Si", 0.2272, 0.5692, 0.714], ["Al", 0.8746, 0.7113, 0.7697], ["Si", 0.9251, 0.7913, 0.8371], ["Al", 0.68, 0.3464, 0.8881], ["N", 0.3092, 0.643, 0.6432], ["N", 0.087, 0.9018, 0.6998], ["N", 0.8613, 0.8028, 0.92], ["Al", 0.286, 0.8353, 0.8113], ["N", 0.1958, 0.8468, 0.6452], ["N", 0.5702, 0.3753, 0.8606], ["Al", 0.2225, 0.0668, 0.8371], ["O", 0.9613, 0.9112, 0.7674], ["Al", 0.3057, 0.9888, 0.9412], ["N", 0.9894, 0.1905, 0.9184], ["N", 0.3344, 0.6737, 0.9613], ["N", 0.8203, 0.6313, 0.966], ["N", 0.3537, 0.3326, 0.9084], ["Al", 0.9199, 0.0512, 0.7689], ["Si", 0.6728, 0.8447, 0.7199], ["N", 0.1799, 0.674, 0.6955], ["N", 0.0125, 0.5434, 0.6446], ["O", 0.3751, 0.0379, 0.6923], ["Si", 0.0503, 0.5806, 0.7679], ["N", 0.2402, 0.2051, 0.7017], ["N", 0.5321, 0.5257, 0.8091], ["N", 0.985, 0.9957, 0.9634], ["Al", 0.1585, 0.6432, 0.9448], ["Si", 0.2483, 0.0503, 0.7118], ["Si", 0.1822, 0.576, 0.8276], ["O", 0.8288, 0.0119, 0.7333], ["Al", 0.1867, 0.1875, 0.9348], ["N", 0.0585, 0.4408, 0.8479], ["N", 0.6736, 0.1215, 0.7539], ["Al", 0.5167, 0.3482, 0.6633], ["Al", 0.8368, 0.0179, 0.9434], ["O", 0.9037, 0.7077, 0.8065], ["N", 0.7953, 0.6779, 0.8593], ["Si", 0.3671, 0.4553, 0.8282], ["N", 0.6475, 0.9708, 0.6971], ["Al", 0.4842, 0.7942, 0.8702], ["Si", 0.4945, 0.8095, 0.9442], ["O", 0.2582, 0.4885, 0.8075], ["N", 0.5779, 0.7798, 0.7529], ["N", 0.4966, 0.5159, 0.6459], ["N", 0.1538, 0.5038, 0.9159], ["Si", 0.3385, 0.5123, 0.6581], ["Al", 0.5319, 0.3504, 0.8204], ["Al", 0.8405, 0.1511, 0.8923], ["Al", 0.4928, 0.3241, 0.9389], ["Al", 0.0466, 0.7245, 0.7126], ["Al", 0.8435, 0.5206, 0.6609], ["N", 0.5113, 0.5085, 0.9557], ["O", 0.2067, 0.3449, 0.6437], ["Al", 0.6191, 0.6425, 0.8456], ["O", 0.709, 0.0415, 0.9179], ["N", 0.1391, 0.8184, 0.9579], ["N", 0.8375, 0.3187, 0.88], ["O", 0.0339, 0.6596, 0.8907], ["N", 0.8753, 0.4416, 0.7638], ["Al", 0.6013, 0.9431, 0.773], ["N", 0.3717, 0.4303, 0.7513], ["O", 0.7038, 0.6006, 0.754], ["N", 0.2896, 0.7404, 0.8482], ["N", 0.0298, 0.0238, 0.6448], ["N", 0.3127, 0.4953, 0.6956], ["Al", 0.7245, 0.2747, 0.7806], ["Al", 0.5362, 0.588, 0.7679], ["Al", 0.0112, 0.8642, 0.6625], ["N", 0.2482, 0.9877, 0.8028], ["N", 0.5031, 0.9994, 0.6439], ["O", 0.7703, 0.9997, 0.7961], ["Al", 0.6955, 0.5673, 0.7148], ["O", 0.1513, 0.0083, 0.9204], ["Si", 0.0575, 0.3521, 0.9378], ["N", 0.8619, 0.5566, 0.7021], ["Si", 0.403, 0.0815, 0.7789], ["N", 0.6601, 0.8332, 0.9608], ["N", 0.5309, 0.4054, 0.702], ["Al", 0.6987, 0.6825, 0.9456], ["O", 0.793, 0.1326, 0.644], ["O", 0.4424, 0.9383, 0.7877], ["O", 0.8051, 0.1474, 0.9658], ["O", 0.4234, 0.5619, 0.8571], ["O", 0.5293, 0.9845, 0.8696], ["N", 0.4827, 0.9717, 0.9584], ["Si", 0.3921, 0.2828, 0.8734], ["Si", 0.7474, 0.1102, 0.722], ["Si", 0.1759, 0.6748, 0.6577], ["N", 0.3056, 0.2782, 0.8379], ["Al", 0.6438, 0.1408, 0.9425], ["O", 0.0583, 0.2231, 0.7741], ["Al", 0.6758, 0.7021, 0.6604], ["O", 0.3131, 0.9007, 0.9052], ["N", 0.1722, 0.3319, 0.9606], ["Al", 0.3663, 0.5238, 0.9257], ["Si", 0.3611, 0.0125, 0.6572], ["O", 0.8507, 0.2655, 0.7069], ["N", 0.1441, 0.6522, 0.7995], ["Si", 0.4465, 0.0514, 0.8871], ["N", 0.4751, 0.7253, 0.9103], ["Al", 0.8612, 0.4125, 0.7244], ["Al", 0.1333, 0.923, 0.7679], ["Si", 0.3683, 0.3756, 0.7157], ["Si", 0.8111, 0.4831, 0.9497], ["N", 0.3513, 0.1689, 0.645], ["Al", 0.029, 0.4874, 0.8858], ["N", 0.6363, 0.8253, 0.8444], ["N", 0.3413, 0.0999, 0.8683], ["Si", 0.8867, 0.299, 0.8442], ["N", 0.7601, 0.4935, 0.9148], ["N", 0.1535, 0.5202, 0.7472], ["N", 0.654, 0.8428, 0.6432], ["N", 0.3361, 0.1653, 0.9597], ["Al", 0.1824, 0.1755, 0.6626], ["Si", 0.7854, 0.9656, 0.8317], ["Al", 0.2007, 0.394, 0.768], ["Si", 0.0148, 0.8839, 0.9408], ["N", 0.6664, 0.3194, 0.9621]]}, "definitions": "The barrier for holes is the channel's valence edge less the insulator's, and that for electrons is the insulator's conduction edge less the channel's. By our own rule, the glass's valence edge passes over one filled level for every 20 anions, which in oxides usually puts it 0.2 to 0.7 eV under the highest, and with nitrogen can put it further. Its conduction edge passes over up to as many empty levels that are spread over fewer than ten atoms.", "run_times": ["r²SCAN and HSE06 on the channel's crystal (8 atoms): 8 s on 16 vCPUs (Intel Xeon).", "melt, quench and vibrations of the glass with PET-MAD, 6 runs (131 atoms): 1,250 to 4,583 s each on 4 vCPUs (AMD EPYC, Intel Xeon).", "r²SCAN relaxation of the glass in the DFT code, 6 runs (131 atoms): 103 to 404 s each on 16 vCPUs (AMD EPYC, Intel Xeon).", "levels of the glass in the DFT code, once with HSE06 and twice with dielectric-dependent PBE0, 6 runs (131 atoms): 139 to 274 s each on 16 vCPUs (AMD EPYC).", "melt and quench of the insulator on the channel with PET-MAD, 10 runs (301 atoms): 587 to 1,867 s each on 16 vCPUs (AMD EPYC, Intel Xeon).", "r²SCAN relaxation of the stack in the DFT code, 10 runs (397 atoms): 137 to 647 s each on 16 vCPUs (Intel Xeon)."]}